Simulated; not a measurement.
{"formula": "PtI4", "space_group": "Pbca", "property": "electric field gradients and quadrupole couplings", "method": {"name": "r²SCAN+rVV10", "program": "dft", "known_error": "In our tests on 74 crystals, 83 quadrupole couplings of various elements lay typically 10% from the measured ones, and within 25% four times in five, though small ones can be far off."}, "notes": ["The gradients are for atoms at rest. Vzz is the tensor's principal value of largest size. A coupling is the size of eQVzz/h, for the isotope's tabulated quadrupole moment Q (Stone, IAEA, INDC(NDS)-0833, 2021). A site's number counts its element's sites in the structure's order.", "Spin–orbit coupling is left out, which can move the gradients at and beside Pt and I. In our tests it moved some heavy elements' by next to nothing, and Bi's in Bi₂Se₃ by over half.", "The remaining notes are on the crystal's structure and ground state.", "With spin–orbit coupling a gap in r²SCAN+rVV10 is usually too narrow, so it needn't be nearer the real one than the gap without."], "caution": "Some of these results are doubtful; see the notes after them.", "structure": {"cell": {"a": 6.896, "b": 12.919, "c": 15.662}, "sites": [["Pt", "8c", 0.0905, 0.1675, 0.1886], ["I", "8c", 0.0634, 0.7107, 0.9327], ["I", "8c", 0.0875, 0.717, 0.6916], ["I", "8c", 0.2261, 0.55, 0.3165], ["I", "8c", 0.252, 0.545, 0.0709]], "relaxed_in": "r²SCAN+rVV10", "starting_structure": "a measured one from the Crystallography Open Database"}, "values": {"sites": {"Pt": {"Vzz_1e21_V_per_m2": null}, "I1": {"Vzz_1e21_V_per_m2": 112, "asymmetry": 0.04, "Vzz_axis": "towards a neighbouring Pt", "isotope": "127I", "quadrupole_coupling_size_MHz": 1871, "highest_NQR_line_MHz": 561}, "I2": {"Vzz_1e21_V_per_m2": -81.1, "asymmetry": 0.26, "Vzz_axis": "at 90° to its shortest bond (to Pt)", "isotope": "127I", "quadrupole_coupling_size_MHz": 1349, "highest_NQR_line_MHz": 399}, "I3": {"Vzz_1e21_V_per_m2": -72.0, "asymmetry": 0.59, "Vzz_axis": "at 89° to its shortest bond (to Pt)", "isotope": "127I", "quadrupole_coupling_size_MHz": 1197, "highest_NQR_line_MHz": 339}, "I4": {"Vzz_1e21_V_per_m2": 77.8, "asymmetry": 0.55, "Vzz_axis": "towards a neighbouring Pt", "isotope": "127I", "quadrupole_coupling_size_MHz": 1294, "highest_NQR_line_MHz": 369}}}, "ground_state": {"method": "r²SCAN+rVV10", "program": "dft", "energy_above_hull_meV_per_atom": 0, "magnetic_order": "none"}, "notes_on_the_results": {"notes": ["In 10²¹ V/m², Vzz comes out as +4.39 (asymmetry 0.80) at Pt. That isn't given as a value, since it's what is left of large parts that cancel, on which our codes have disagreed.", "By Löwdin's projections, I1's p orbital along the axis of Vzz holds 1.25 electrons, and the two across it 1.95 each on average; I2's p orbital along the axis of Vzz holds 1.97 electrons, and the two across it 1.51 each on average; I4's p orbital along the axis of Vzz holds 1.40 electrons, and the two across it 1.87 each on average. These counts move charge from anions to cations, so they compare only between sites with like neighbours, and to about 0.03 electron. In our tests such counts followed large changes of a gradient, but not always those of about 10%.", "Where the asymmetry is near 1, Vzz's sign and axis say little.", "The remaining notes are on the crystal's structure and ground state.", "Learned potentials relaxed some other structures of this formula and put them higher, and DFT didn't calculate them, so one may still be lower.", "The ground state's band edges weren't searched for again with spin–orbit coupling, so its gap with that may be too wide.", "In our tests on compounds of Rh, Ir, Pd, Pt or Au with oxygen or a halogen, so narrow a gap in r²SCAN+rVV10 was typically 45 to 65% narrower than HSE06's, which may itself be too wide."]}, "run_times": {"this_property": ["r²SCAN+rVV10 single point with electric field gradients (40 atoms, 36 k-points): 77 s on 16 vCPUs (Intel Xeon).", "r²SCAN+rVV10 single point (40 atoms, 36 k-points): 2.1 min on 16 vCPUs (Intel Xeon).", "Together these used 54 vCPU-minutes."]}}